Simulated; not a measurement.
{"formula": "SrLa2Bi9", "space_group": "P4/mmm", "property": "optical response and colour of a metal", "method": {"name": "r²SCAN+rVV10", "program": "dft", "known_error": "In our tests on 21 metals, its reflectance near 633 nm missed the measured one by 4 percentage points in the median, but by 19 to 28 in copper, TiN and AuAl₂, and in an earlier test by 38 in VN."}, "notes": ["The spectrum is that of independent particles, without local fields or spin–orbit coupling. The free electrons' damping isn't calculated, but taken as 0.1 eV. The transitions between bands are smeared by 0.1 eV, and their lifetimes, which would smooth peaks and dips, are left out.", "A reflectance is a flat surface's at normal incidence, and the colour is that of its mirror reflection in daylight. They and ε are means over polarisations. The film is free-standing and has that mean ε, and the sunlight is AM1.5G. The sphere is far smaller than the wavelength, and a value for a range is a mean over photon energy.", "r²SCAN+rVV10 misplaces the f levels of La, so the transitions from or to them are unreliable.", "The lowest plasmon is taken as the first energy at which ε₁ rises through zero with an ε₂ under 2, or under 5 if that zero is sharp. The strongest peak of energy loss can lie far higher. Over 8 eV ε₁ often grazes zero, so the plasmon can be many eV wide, and another zero could have counted. Its energy hasn't been tested against measurement."], "caution": "The crystal's structure or ground state is in some doubt; see the notes after the results.", "values": {"unscreened_plasma_energy_of_free_electrons_eV": 5.54, "least_unscreened_plasma_energy_over_polarisations_eV": 4.93, "polarisation_of_plasmon_and_onset": "across c", "lowest_plasmon_eV": 13.34, "interband_onset_eV": null, "reflectance_percent": {"450 nm": 64, "550 nm": 68, "633 nm": 73, "650 nm": 73}, "permittivity_at_633_nm": {"ε1": -18, "ε2": 23}, "interband_ε2": {"0.5 eV": 66, "0.75 eV": 46, "1 eV": 39, "1.25 eV": 39, "1.5 eV": 32, "2 eV": 21, "3 eV": 12, "5 eV": 5.6}, "plasmonic_quality_−ε1/ε2_at_633_nm": 0.79, "colour_CIELAB": {"L*": 86, "a*": 2, "b*": 4, "C*": 4}, "sunlight_absorbed_by_an_opaque_piece_percent": 28, "daylight_through_a_10_nm_film_percent": 21, "width_of_hyperbolic_range_eV": 0.0, "absorption_of_a_small_sphere_in_water_um2_per_um3": {"400 to 700 nm": 14, "700 to 1350 nm": 3.4}, "mean_interband_ε2_from_800_to_2500_nm": 42}, "structure": {"cell": {"a": 4.971, "c": 15.096}, "sites": [["Sr", "1a", 0, 0, 0], ["La", "2g", 0, 0, 0.3369], ["Bi", "1c", 0.5, 0.5, 0], ["Bi", "2e", 0, 0.5, 0.5], ["Bi", "2h", 0.5, 0.5, 0.3334], ["Bi", "4i", 0, 0.5, 0.1689]], "relaxed_in": "r²SCAN+rVV10", "starting_structure": "a calculated one from the Alexandria database"}, "ground_state": {"method": "r²SCAN+rVV10", "program": "dft", "energy_above_hull_meV_per_atom": 27, "magnetic_order": "none"}, "notes_on_the_results": {"notes": ["The free electrons' plasma energy is 5.54 eV (5.8 across c and 4.9 along c). The plasmon is given for light polarised across c, where the crystal conducts best. With the transitions between bands, the lowest plasmon lies at 13.34 eV, where that polarisation's ε₁ rises through zero and ε₂, with the free electrons' part, is 0.68.", "For light polarised across c, the ε₂ of the transitions between bands is already over 1 at 0.3 eV, the lowest energy that is looked at, so no onset is given. A clear window, in which it stays under 1 just above the plasmon, is looked for only where the plasmon lies under 5 eV.", "The absorption of a small sphere of it in water has no strong, clear peak between 0.5 and 5 eV, but rises to 96 μm² per μm³ by 5 eV. The sphere's plasmon needs ε₁ near −3.5 and a small ε₂.", "The remaining notes are on the crystal's structure and ground state.", "Spin–orbit coupling takes the ground state's density of states at the Fermi level from 0.55 to 0.71 per eV per atom. So large a change may come from a sharp peak, and is then unreliable."]}, "run_times": {"this_property": ["r²SCAN+rVV10 single point with independent-particle optics (12 atoms, 144 k-points, 216 bands, k·p interpolation between the k-points): 3.3 min on 4 vCPUs (AMD EPYC)."]}}